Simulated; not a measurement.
{"formula": "CaZrV2O8", "space_group": "I-4m2", "property": "point defect", "of": {"defect": "O vacancy", "site": ["O", "8i", 0.3219, 0, 0.0612]}, "method": {"name": "HSE06 supercell at one k-point, with the atoms held where r²SCAN left them after a search in PBEsol, and corrected for its size, with a higher spin's energy counted from its closed shell's by a second code", "program": "VASP 6.6.1, with our DFT code for the band gap and the permittivities, our DFT code for the energy of a higher spin against its closed shell, and pydefect 0.10.1 for the correction", "known_error": "Seven anion vacancies' levels were 0.5 eV from measured ones on average. None of those checks against measurement had a state whose energy was counted from its closed shell's by a second code, as one is here."}, "notes": ["In such a compound of V, HSE06's gap may be too wide as well as too narrow, and the levels' depths err with it.", "The remaining notes are on the crystal's structure and ground state.", "In our tests on thirteen oxides of pentavalent V, the gap in r²SCAN was from 13% narrower than the measured one to 30% wider, and more often wider."], "caution": "Some of these results are doubtful; see the notes after them.", "values": {"host_band_gap_eV": 3.98, "stable_charges": [2, 1, 0], "further_charges_may_be_stable": true, "transition_levels": [{"charges": "+2/+1", "above_valence_band_eV": 2.73, "below_conduction_band_eV": 1.25}, {"charges": "+1/0", "above_valence_band_eV": 3.47, "below_conduction_band_eV": 0.51}]}, "structure": {"cell": {"a": 7.011, "c": 6.143}, "sites": [["Ca", "2a", 0, 0, 0], ["Zr", "2c", 0, 0.5, 0.25], ["V", "2b", 0, 0, 0.5], ["V", "2d", 0, 0.5, 0.75], ["O", "8i", 0.1964, 0, 0.6649], ["O", "8i", 0.3219, 0, 0.0612]], "relaxed_in": "r²SCAN", "starting_structure": "a calculated one from the Materials Project"}, "ground_state": {"method": "r²SCAN", "program": "our DFT code", "energy_above_hull_meV_per_atom": 0, "magnetic_order": "none"}, "notes_on_the_results": {"notes": ["Charges from +2 to 0 were calculated, in a supercell of 72 atoms whose images lie 9.9 Å apart. There, at one mean-value k-point, away from Γ, VASP relaxed seven defect structures with PBEsol, and then, with r²SCAN, the best at each charge that the defect held. A relaxation stops, often at its first step in the second functional, once it is predicted to gain under 4 meV more in the first or 8 meV in the second, and that gain is counted. One that runs out of steps may have up to 50 meV left. The size correction (after Kumagai and Oba) uses a static permittivity of 13 to 21 by axis. Of two sites it is on the one that is lowest at a charge of +2, by 2.01 eV in PBEsol. Its other charges were started only there, and on another site its levels may differ.", "VASP then ran HSE06 on three of the defect's structures and on the perfect cell, with the atoms held. Those are the states that were stable in r²SCAN or might become so, and the hybrid hasn't tested any other charge. The valence-band top is the perfect cell's highest level, moved by r²SCAN's step from its k-point to the true top, and the gap of 4.0 eV is HSE06's by our DFT code.", "As the Fermi level rises through the gap, the defect's charge goes from +2 to +1, then 0. (+2/+1) lies 2.73 eV above the valence-band top and 1.25 eV below the conduction-band bottom. (+1/0) lies 3.47 eV above the valence-band top and 0.51 eV below the conduction-band bottom. No negative state was found to be stable in the gap.", "Counting from the valence-band top, the study from r²SCAN's energies, in the same gap, has (+2/+1) at 3.03 eV; (+1/0) at 3.64 eV.", "At a charge of +2, one O atom nearby moves 2.2 Å, into the empty site (so that the vacancy is then on that atom's site), and then has 1 V at 1.70 Å and 1 Zr at 2.22 Å. At a charge of +1, with one unpaired electron and 82% of the atoms' spin on one V, one O atom nearby moves 2.2 Å, into the empty site (so that the vacancy is then on that atom's site), and then has 1 V at 1.74 Å and 1 Zr at 2.12 Å. At a charge of 0, with two unpaired electrons and 85% of the atoms' spin on one V, its nearest V (at first 1.70 Å away) moves about 0.15 Å outwards.", "Where a closed shell's last filled and first empty orbitals lay close in energy and were at least partly localised, our DFT code relaxed it in r²SCAN both without spin and as a triplet. For the charge of 0, where they lay 0.42 eV apart, the triplet was then relaxed in VASP too, and there it lies 0.04 eV lower than the closed shell, and so takes its place. So the spin at 0 is unsure in r²SCAN. Our DFT code then ran HSE06 on both spins, each held at its own structure in r²SCAN. The higher spin's energy is VASP's for the closed shell plus our DFT code's difference, and its atoms' spins are our DFT code's, by Hirshfeld's partition. In HSE06 the triplet at 0 is 0.38 eV lower than the closed shell, and takes its place. No state with opposed spins and no net moment was sought.", "At a charge of 0, HSE06 leaves a force of 1.0 eV/Å, net of any in the perfect cell, on an atom, so that state might gain up to some tenths of an eV by relaxing.", "No run was made at a negative charge, since the search stops where PBEsol shows no level of the defect's own for more electrons, so such a state isn't ruled out.", "Each charge's spin was chosen at a k-point that splits degenerate levels, and in PBEsol unless another came close there or a triplet was run as above, so a higher one may be the true one. At a charge of +2 and +1 the vacancy has moved from the site that is named to a neighbouring one, which may be of another kind. Only the nearest neighbours are listed, so longer bonds may be left out."]}, "run_times": {"this_property": ["Our DFT code, r²SCAN single point (12 atoms, 4×4×4 k-mesh): 4 s on 4 vCPUs (AMD EPYC 9R45).", "Our DFT code, HSE06 single point with band energies (12 atoms, 4×4×4 k-mesh, bands at 1 k-point): 28 s on 16 vCPUs (AMD EPYC).", "Our DFT code, r²SCAN single point with band energies (12 atoms, 5×5×5 k-mesh, bands at 4 k-points): 8 s on 4 vCPUs (AMD EPYC).", "Our DFT code, r²SCAN DFPT Γ-point phonons, permittivity and Born charges with their ground state (12 atoms, 5×5×5 k-mesh, further k-points of its own for the field's response): 1.8 min on 4 vCPUs (Intel Xeon Platinum 8488C).", "pydefect, finite-size charge corrections, 9 runs: 2 to 3 s each on 4 vCPUs, summing to 19 s.", "Our DFT code, r²SCAN relaxation of a supercell's atoms, to compare its spins, 2 runs (71 atoms, 1 k-point): 42 s (2 steps) and 5.1 min (spin-polarised, 6 steps) on 4 vCPUs (Intel Xeon).", "Our DFT code, HSE06 single point of a supercell, to compare its spins, 2 runs (71 atoms, 1 k-point): 5.3 min and 11 min (spin-polarised) on 4 vCPUs (Intel Xeon).", "Its runs, timed or not, include those on the perfect crystal, and the semilocal search for the defect's structures."]}}